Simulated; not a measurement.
{"formula": "Sn2P2O7", "space_group": "P-1", "property": "spin–orbit splittings at the band edges", "method": {"name": "r²SCAN with spin–orbit coupling", "program": "dft", "known_error": "In our tests on 11 semiconductors with no atom heavier than tellurium, r²SCAN's split-off energies were typically 5% under the measured ones (in Carrier and Wei, arXiv:cond-mat/0403409), while its gaps are usually too narrow, and its spin splittings have had only one test against measurement (Sakano et al., arXiv:1205.3005)."}, "notes": ["The bands, and so the gap, were made self-consistent with spin–orbit coupling, with no atom moved.", "The crystal has an inversion, which with time reversal keeps every level twofold, so no band's spins are split.", "Coordinates of k are in the reciprocal axes of the conventional cell.", "The remaining notes are on the crystal's structure and ground state.", "A crystal with this formula and space group has been made, but this one began from another, predicted structure, and needn't have the same arrangement of atoms.", "The gap in r²SCAN is typically 20 to 30% too narrow, by our tests."], "caution": "The crystal's structure or ground state is in some doubt; see the notes after the results.", "values": {"r²SCAN_gap_without_the_coupling_eV": 3.39, "r²SCAN_gap_with_the_coupling_eV": 3.37, "valence_top_at": "zone-boundary point k = (0, 0.5, 0)", "conduction_bottom_at": "near k = (−0.48, 0.41, 0.2)", "valence_spin_splitting_meV": 0, "valence_spin_splitting_coefficient_α_eV_Å": 0, "conduction_spin_splitting_meV": 0, "conduction_spin_splitting_coefficient_α_eV_Å": 0}, "structure": {"cell": {"a": 7.139, "b": 6.998, "c": 14.286, "alpha": 79.89, "beta": 107.61, "gamma": 89.55}, "sites": [["Sn", "2i", 0.1747, 0.267, 0.1144], ["Sn", "2i", 0.1971, 0.6881, 0.3638], ["Sn", "2i", 0.2804, 0.3189, 0.8486], ["Sn", "2i", 0.3737, 0.8551, 0.6286], ["P", "2i", 0.2319, 0.797, 0.0604], ["P", "2i", 0.1387, 0.2074, 0.4366], ["P", "2i", 0.3107, 0.41, 0.5979], ["P", "2i", 0.3846, 0.7861, 0.8915], ["O", "2i", 0.0559, 0.6736, 0.0274], ["O", "2i", -0.0677, 0.1521, 0.3911], ["O", "2i", 0.2557, 0.4518, 0.6858], ["O", "2i", 0.1767, 0.9654, 0.1017], ["O", "2i", 0.1377, 0.2908, 0.5372], ["O", "2i", 0.2898, 0.8886, 0.962], ["O", "2i", 0.2598, 0.6176, 0.8642], ["O", "2i", 0.2089, 0.3732, 0.3738], ["O", "2i", 0.3108, 0.6052, 0.5274], ["O", "2i", 0.4082, 0.6664, 0.1307], ["O", "2i", 0.2837, 0.0296, 0.4728], ["O", "2i", 0.4033, 0.2857, 0.0409], ["O", "2i", 0.4998, 0.2842, 0.6235], ["O", "2i", 0.3813, 0.9432, 0.8048]], "relaxed_in": "r²SCAN", "starting_structure": "a calculated one from the Materials Project"}, "ground_state": {"method": "r²SCAN", "program": "dft", "energy_above_hull_meV_per_atom": 25, "magnetic_order": "none"}, "notes_on_the_results": {"notes": ["Without the coupling, neither edge is a threefold level that lies clear of the other bands, so no split-off energy is given.", "The remaining notes are on the crystal's structure and ground state.", "The crystal's relaxation moved far from the starting structure.", "The crystal lies 25 meV per atom above another structure of this formula, a measured one (COD 4000542) in space group P-1 too but with its atoms arranged differently."]}, "run_times": {"this_property": ["r²SCAN+SOC single point with band energies (44 atoms, 18 k-points, with a search for the band edges over many further k-points): 33 s on 16 vCPUs (AMD EPYC)."]}}